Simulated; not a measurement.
{"formula": "SrGaTaO5", "space_group": "C2/c", "property": "point defect", "of": {"defect": "Sr vacancy"}, "method": {"name": "r²SCAN supercell at one k-point, searched from several starting structures in PBEsol, corrected for its size, and set against HSE06's band edges", "program": "VASP 6.6.1, with our DFT code for the band edges and the permittivity, and pydefect 0.10.1 for the correction"}, "notes": ["Charges from +2 to −2 were calculated, in a supercell of 80 atoms whose images lie 10.5 Å apart. There, at one mean-value k-point, away from Γ, VASP relaxed 42 defect structures with PBEsol, and then, with r²SCAN, the best at each charge that the defect held. A relaxation stops, often at its first step in the second functional, once it is predicted to gain under 4 meV more in the first or 8 meV in the second, and that gain is counted. One that runs out of steps may have up to 50 meV left. The size correction (after Kumagai and Oba) uses a static permittivity of 13 to 38 by axis.", "The band edges are HSE06's, by our DFT code, 5.2 eV apart. Aligned by the mean electrostatic potential, HSE06's valence-band top lies 0.74 eV below r²SCAN's, and its conduction-band bottom 0.34 eV above r²SCAN's, whose gap is 4.14 eV with the supercell's settings. These values leave out spin–orbit coupling, which narrows the ground state's gap by 0.05 eV. Unless it is said below, a deep level stays put while those edges move, so its depth changes by that edge's shift.", "Only the nearest neighbours are listed, so longer bonds may be left out.", "The remaining notes are on the crystal's structure and ground state.", "In a wide-gap oxide of Ti, V, Nb, Ta, Mo or W, the gap in r²SCAN is typically 0 to 15% below the measured edge of absorption, by our tests."], "caution": "Some of these results are doubtful; see the notes after them.", "structure": {"cell": {"a": 6.912, "b": 9.239, "c": 7.482, "beta": 113.98}, "sites": [["Sr", "4e", 0, 0.3301, 0.25], ["Ga", "4e", 0, 0.6864, 0.25], ["Ta", "4a", 0, 0, 0], ["O", "4e", 0, 0.062, 0.25], ["O", "8f", 0.0961, 0.2008, 0.5999], ["O", "8f", 0.2003, 0.4402, 0.9129]], "relaxed_in": "r²SCAN", "starting_structure": "a calculated one from the Alexandria database"}, "values": {"stable_charges": null, "transition_levels": null, "formation_energy_with_fermi_level_at_valence_band_top_eV": null, "formation_energy_with_fermi_level_in_mid_gap_eV": null}, "ground_state": {"method": "r²SCAN", "program": "our DFT code", "energy_above_hull_meV_per_atom": 0, "magnetic_order": "none"}, "notes_on_the_results": {"notes": ["The defect's levels aren't settled, since at a charge of +2 the whole cell rearranged. Started from the same rearrangement, the perfect supercell gains nothing that matters in PBEsol, so the rearrangement is the defect's own, and reaches too far for this cell.", "The study goes on without counting those runs of the defect, so none of the numbers below is settled. As the Fermi level rises through the gap, the defect's charge goes from +2 to +1, then 0, then −1, then −2. (+2/+1) lies 0.40 eV above the valence-band top and 4.82 eV below the conduction-band bottom. (+1/0) lies 0.75 eV above the valence-band top and 4.47 eV below the conduction-band bottom. (0/−1) lies 0.99 eV above the valence-band top and 4.23 eV below the conduction-band bottom. (−1/−2) lies 1.06 eV above the valence-band top and 4.16 eV below the conduction-band bottom.", "At a charge of −2, its 7 nearest O (at first 2.48 to 2.70 Å away) move about 0.15 Å outwards. At a charge of −1, with one unpaired electron and 58% of the atoms' spin on one O, its 7 nearest O (at first 2.48 to 2.70 Å away) move by up to 0.3 Å outwards. At a charge of 0, one O atom nearby moves 1.0 Å towards the site, and then has 1 O at 1.52 Å, while one other O atom moves 0.5 Å. At a charge of +1, with one unpaired electron and 58% of the atoms' spin on one O, one O atom nearby moves 1.9 Å, and then has 1 O at 1.40 Å. At a charge of +2, one O atom nearby moves 1.8 Å, and then has 1 O at 1.51 Å, while one other O atom moves 1.0 Å towards the site, and 4 atoms have between them formed 2 O–O bonds of 1.51 Å.", "Formation energy, not settled: 1.56 eV with the Fermi level in mid-gap (3.59 eV at the valence-band top and −3.66 eV at the conduction-band bottom), under the conditions of growth that favour the defect most, with a chemical potential, counted from the element at 0 K, of −5.96 eV for Sr, in equilibrium with O₂ gas at 1000 K and 1 bar, solid Ga₂O₃ from the Materials Project and solid SrTa₂O₆ from the Materials Project. Under the conditions that favour it least, it costs 2.47 eV more. Where the energy is below zero, the defect would form until it had moved the Fermi level.", "At a charge of −1 the defect can capture an electron from the conduction-band bottom, which frees 4.16 eV. Its luminescence isn't settled, since its levels aren't, so these numbers are only for information. The atoms then move, by 3.5 amu^½ Å in mass-weighted distance, and give 1.33 eV to phonons, so the emission peaks at 2.83 eV. Of that relaxation, 0.38 eV is the correction for the cell's size, mostly for the ions' polarisation beyond it. The motion and its forces are only those within the cell. By the forces that set off that motion, the phonons' mean energy is 53 meV, and so the Huang–Rhys factor is 25. That makes the band 0.62 eV wide at half its height in the cold, and 0.71 eV at 300 K. The two states' parabolas cross 1.5 eV up, which is the classical barrier to capture without light. Any error in HSE06's gap passes into these energies.", "At a charge of +2 at least one starting structure didn't settle, or rearranged the whole cell, and is left out. At a charge of 0 or above, the vacancy's holes can bond the anions around it in many ways. So further starting structures brought those anions together, or moved one towards the empty site. The most promising new structures, if any, were also relaxed in r²SCAN, and count where it finds them clearly lower. A still lower one isn't ruled out.", "These further numbers aren't settled. Another state at a charge of +2 isn't counted, since the whole cell rearranged. If it is counted, then by r²SCAN's own states, at +2, +1, 0, −1 and −2, (+2/+1) lies 0.67 eV above the valence-band top."], "on_the_method": {"known_error": "This sort of defect wasn't checked systematically, but donors' levels deeper than 0.1 eV were 0.4 eV from measured ones on average, and anion vacancies' 0.6 eV; formation energies were 0.5 eV off for Schottky and Frenkel pairs, nearly all in halides, and a like calculation of neutral oxygen vacancies was 0.8 eV off."}}, "run_times": {"this_property": ["Our DFT code, r²SCAN single point (16 atoms, 45 k-points): 3 s on 4 vCPUs (AMD EPYC 9R05).", "Our DFT code, HSE06 single point with band energies (16 atoms, 24 k-points, bands at 1 k-point): 41 s on 16 vCPUs (AMD EPYC).", "Our DFT code, r²SCAN single point with band energies (16 atoms, 100 k-points, bands at 4 k-points): 12 s on 4 vCPUs (Intel Xeon 6975P-C).", "Our DFT code, r²SCAN DFPT Γ-point phonons, permittivity and Born charges with their ground state (16 atoms, 45 k-points, further k-points of its own for the field's response): 27 s on 16 vCPUs (AMD EPYC).", "pydefect, finite-size charge corrections, 37 runs: 2 to 3 s each on 4 vCPUs, summing to 88 s.", "Its runs, timed or not, include those on the perfect crystal, and any on an element, but not those behind its hull of competing phases."]}}